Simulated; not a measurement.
{"material": "amorphous SiO₂/largely crystalline HfO₂ with an oxide layer of 75% Sm and 25% Rb", "family": "dipole layers between amorphous silica and largely crystalline hafnia", "design": {"dopant": "Rb", "codopant": "Sm", "share": 75}, "added_cations_1e14_per_cm2": {"Rb": 1.81, "Sm": 5.44}, "method": "Learned potentials made this structure. NEP89 quenched the two films, and PET-MAD relaxed them, and then, with every mass set to 25 u, melted the middle of the stack at 5000 K, held it at 3200 K for 4.5 ps, cooled it to 1400 K in 9 ps and then to 100 K, and relaxed it. r²SCAN in our DFT code at 500 eV (PAW, Γ point, dipole correction) then relaxed it for up to 12 steps, towards 0.12 eV/Å. Atoms tagged 0 stayed where the potentials put them, and those tagged 2 moved as one body. The undoped stacks' and crystalline oxides' values were calculated beforehand in our DFT code, with the same PAW files. A threshold shift is the vacuum step of a blank, which is the same stack with a layer of HfO₂, less this stack's. The learned potential is poor for open 4f shells, so it melted Y in place of Sm, and only the DFT relaxation tells the two apart. There Sm is trivalent, with its 4f electrons held in the core, so their levels are left out of the gap.", "check_against_measurements": "This method missed its check: for six elements, differences between mean shifts were 0.32 V off, where 0.25 was allowed and predicting no change gives 0.44. That supports a large change's direction, and not its size. The other quantities are unchecked. No measured shift was compared for Rb. No measured shift was compared for Sm.", "limits": "There is no silicon channel, gate metal or fixed charge, and the layer was put at the interface by hand. The potentials have no explicit long-range electrostatics. PET-MAD's energies favour large dipoles more than r²SCAN's do, so it probably exaggerates differences between layers. The slab's free faces can set its gap. The melt's height is fixed by an assumed volume for each oxide, which the added thickness mostly repeats.", "note": "This is one small glass. Its step scatters from glass to glass by 0.6 to 1.2 V, depending on the layer, so only the mean of many is a prediction. A state's shares are as our DFT code divides it among the atoms, and another division would give other shares.", "caution": "Some of these results are doubtful; see the notes after them.", "zero_of_the_shifts": "The blank only adds HfO₂ to HfO₂, which should shift nothing, yet its vacuum step lies 0.26 ± 0.05 V from that of the stack with no layer, for an unknown cause. So the zero of these shifts is unsure by about that much, and those from the blank were mostly more negative than the measured ones.", "threshold_shift_of_all_cells_V": {"mean": -0.799, "standard_error": 0.088, "cells": 126, "mean_from_the_stack_with_no_layer": -0.53}, "r2SCAN": {"vacuum_step_hafnia_less_silica_eV": -1.194, "slab_gap_eV": 3.49, "highest_filled_state_shares": {"Si": 0.02, "O": 0.95, "Hf": 0.02, "Sm": 0.0, "Rb": 0.0}, "lowest_empty_state_shares": {"Si": 0.0, "O": 0.42, "Hf": 0.58, "Sm": 0.0, "Rb": 0.0}, "threshold_shift_V": 0.034, "largest_force_left_eV_per_angstrom": 0.096, "dopants": {"Rb": {"effective_coordination_number": 6.51, "oxygen_bond_angstrom": 2.947, "share_of_its_oxygens_on_Si": 0.8, "share_of_its_oxygens_on_Hf": 0.2}, "Sm": {"effective_coordination_number": 5.58, "oxygen_bond_angstrom": 2.358, "share_of_its_oxygens_on_Si": 0.45, "share_of_its_oxygens_on_Hf": 0.59}}, "Si_O_Si_bridges": 41, "oxygens_on_one_Si": 14, "O_O_bonds": 0}, "structure_from_the_learned_potentials": {"cell_angstrom": [10.5, 10.5, 30.0], "elements": "Si Si O O Si O Si O Si Si O O O O O O Si O O Si O O Si O O O O O Si O O O O Si O O Si Si O O Si O Si Si O O Si Si O O O O O O Si O O O O O O O Si O O Si O Si Si O O Si O O O O O O Hf O Hf O O O Hf O O O O O O O Hf O O Hf O O O Hf O Hf Hf Hf Hf O Hf O Hf Hf O Hf O O O O O Hf O O Hf Hf O O Hf Hf O O O O O O O O O Hf Hf O O O Hf O Hf Hf O Sm O Sm Rb O O O Sm O Rb Sm Sm O O O O Sm", "tags": "010100001110000111011110010011111110011000011100010101100011100111101110222111122111211111221222111121221221211221212112212121111211122211211112111111111111111111", "positions_angstrom": [[4.026, 0.804, 6.332], [8.684, 6.894, 15.489], [7.85, 9.579, 5.486], [6.819, 7.338, 10.285], [6.425, 9.243, 6.244], [7.815, 1.216, 8.7], [9.622, 6.257, 6.162], [5.628, 2.714, 8.98], [5.244, 0.821, 12.262], [2.89, 2.527, 11.015], [10.248, 4.802, 12.477], [0.784, 2.546, 5.642], [5.471, 4.987, 5.693], [0.204, 5.222, 5.461], [9.85, 6.064, 7.78], [4.72, 7.602, 8.944], [6.72, 1.913, 9.901], [10.22, 9.915, 12.13], [6.724, 6.075, 7.754], [5.945, 6.609, 9.08], [0.035, 4.388, 9.939], [3.581, 3.771, 10.32], [0.098, 3.656, 11.371], [9.876, 7.841, 5.815], [8.093, 5.905, 5.652], [6.334, 1.411, 13.256], [2.8, 4.302, 5.581], [1.184, 4.244, 7.654], [7.203, 6.988, 11.858], [5.903, 0.687, 10.708], [1.493, 6.534, 9.076], [2.22, 1.597, 9.877], [7.061, 6.869, 15.278], [4.744, 4.034, 9.243], [5.572, 5.234, 9.878], [3.598, 0.368, 7.866], [8.024, 10.09, 8.61], [1.558, 7.999, 9.886], [4.726, 9.875, 12.735], [4.524, 2.376, 6.176], [1.084, 0.961, 5.945], [5.212, 10.276, 5.86], [9.383, 9.387, 6.056], [9.883, 9.764, 15.571], [7.554, 5.425, 12.008], [3.865, 1.762, 12.054], [1.238, 4.073, 6.042], [2.177, 0.593, 8.655], [4.113, 4.438, 7.833], [8.13, 3.467, 13.624], [6.049, 7.687, 5.846], [1.936, 9.513, 9.265], [2.629, 0.649, 5.464], [8.371, 9.599, 10.108], [9.605, 4.241, 13.896], [6.734, 9.429, 7.846], [9.28, 9.691, 7.661], [1.032, 0.646, 7.532], [6.985, 3.003, 11.143], [9.779, 2.317, 11.559], [0.003, 8.032, 10.392], [10.432, 10.447, 5.363], [4.257, 4.004, 6.276], [0.096, 3.108, 14.404], [5.901, 7.523, 12.682], [9.409, 8.928, 11.181], [8.53, 7.891, 12.115], [0.467, 5.274, 8.674], [6.923, 3.997, 12.516], [9.394, 8.285, 14.983], [2.617, 7.835, 11.103], [6.55, 6.152, 6.159], [5.46, 9.784, 23.825], [7.925, 8.364, 22.482], [2.91, 9.907, 23.938], [9.15, 0.414, 14.605], [8.746, 1.112, 19.292], [0.148, 1.283, 21.882], [2.872, 2.988, 18.262], [10.433, 9.935, 23.981], [9.761, 1.361, 23.628], [3.93, 1.033, 18.531], [0.155, 8.163, 21.895], [3.227, 2.314, 16.432], [9.528, 4.698, 23.495], [1.245, 8.242, 17.836], [1.505, 2.914, 20.18], [6.767, 6.487, 20.366], [5.359, 4.962, 21.839], [0.258, 4.73, 21.838], [3.021, 6.565, 23.866], [7.949, 4.512, 22.311], [5.356, 1.559, 19.922], [0.525, 3.024, 23.775], [8.394, 6.39, 23.956], [6.681, 9.969, 22.255], [6.684, 3.078, 20.067], [3.822, 9.955, 16.048], [1.553, 6.583, 20.162], [0.513, 4.788, 19.724], [5.489, 1.308, 22.019], [0.264, 8.13, 19.617], [4.164, 8.247, 23.376], [1.854, 3.02, 22.249], [4.858, 1.143, 16.635], [2.677, 8.274, 21.962], [1.566, 9.97, 22.332], [6.462, 8.111, 18.165], [4.216, 1.061, 23.629], [0.16, 1.36, 19.677], [9.748, 3.382, 19.086], [9.586, 8.04, 23.533], [0.334, 6.45, 23.837], [5.329, 8.316, 21.729], [2.755, 4.812, 22.021], [8.318, 2.602, 16.479], [5.742, 1.751, 24.637], [5.447, 4.772, 19.682], [1.344, 1.193, 18.08], [8.612, 2.97, 24.337], [6.89, 6.339, 22.438], [7.957, 2.904, 18.371], [8.0, 0.88, 22.907], [8.843, 8.564, 19.363], [4.284, 4.948, 23.53], [5.123, 8.249, 19.653], [9.628, 6.211, 19.677], [3.616, 8.808, 18.531], [5.801, 2.66, 15.685], [3.441, 3.025, 23.7], [0.973, 9.985, 20.232], [4.287, 6.44, 19.541], [7.022, 4.882, 18.145], [5.513, 6.777, 23.813], [2.694, 1.156, 22.108], [1.648, 6.474, 22.268], [7.438, 1.624, 14.962], [6.215, 10.117, 20.197], [5.973, 4.303, 24.317], [4.111, 3.189, 19.961], [2.205, 9.975, 17.286], [6.376, 1.426, 18.117], [7.971, 6.758, 18.709], [6.802, 2.818, 23.397], [5.676, 4.314, 13.463], [5.762, 4.953, 15.864], [9.38, 5.623, 14.715], [0.141, 1.204, 13.187], [0.99, 7.416, 13.329], [9.019, 6.709, 17.032], [1.01, 9.958, 15.469], [4.302, 6.708, 15.834], [4.645, 8.455, 10.961], [6.509, 10.461, 15.808], [2.928, 3.858, 14.244], [7.667, 10.037, 18.156], [5.4, 8.449, 14.854], [1.638, 3.116, 11.862], [9.435, 9.979, 17.064], [1.724, 4.706, 18.104], [4.384, 4.485, 17.758], [3.04, 6.57, 17.788]]}, "structure_after_r2SCAN": {"cell_angstrom": [10.5, 10.5, 30.0], "elements": "Si Si O O Si O Si O Si Si O O O O O O Si O O Si O O Si O O O O O Si O O O O Si O O Si Si O O Si O Si Si O O Si Si O O O O O O Si O O O O O O O Si O O Si O Si Si O O Si O O O O O O Hf O Hf O O O Hf O O O O O O O Hf O O Hf O O O Hf O Hf Hf Hf Hf O Hf O Hf Hf O Hf O O O O O Hf O O Hf Hf O O Hf Hf O O O O O O O O O Hf Hf O O O Hf O Hf Hf O Sm O Sm Rb O O O Sm O Rb Sm Sm O O O O Sm", "tags": "010100001110000111011110010011111110011000011100010101100011100111101110222111122111211111221222111121221221211221212112212121111211122211211112111111111111111111", "positions_angstrom": [[4.026, 0.804, 6.332], [8.569, 6.906, 15.281], [7.85, 9.579, 5.486], [6.825, 7.39, 10.131], [6.425, 9.243, 6.244], [7.815, 1.216, 8.7], [9.622, 6.257, 6.162], [5.628, 2.714, 8.98], [5.178, 0.85, 12.156], [2.859, 2.578, 10.971], [10.18, 4.77, 12.394], [0.784, 2.546, 5.642], [5.471, 4.987, 5.693], [0.204, 5.222, 5.461], [9.85, 6.064, 7.78], [4.643, 7.509, 8.8], [6.727, 1.895, 9.851], [10.258, 9.863, 12.116], [6.724, 6.075, 7.754], [5.906, 6.59, 9.032], [0.006, 4.35, 9.898], [3.558, 3.811, 10.282], [0.056, 3.604, 11.324], [9.876, 7.841, 5.815], [8.093, 5.905, 5.652], [6.349, 1.442, 13.024], [2.8, 4.302, 5.581], [1.184, 4.244, 7.654], [7.153, 7.025, 11.71], [5.817, 0.678, 10.602], [1.486, 6.523, 9.08], [2.208, 1.62, 9.85], [6.972, 6.858, 14.996], [4.751, 4.037, 9.234], [5.581, 5.232, 9.874], [3.598, 0.368, 7.866], [8.024, 10.09, 8.61], [1.521, 7.99, 9.875], [4.627, 9.945, 12.692], [4.524, 2.376, 6.176], [1.084, 0.961, 5.945], [5.212, 10.276, 5.86], [9.383, 9.387, 6.056], [9.769, 9.763, 15.418], [7.519, 5.466, 11.877], [3.819, 1.797, 11.998], [1.238, 4.073, 6.042], [2.177, 0.593, 8.655], [4.113, 4.438, 7.833], [8.03, 3.522, 13.529], [6.049, 7.687, 5.846], [1.988, 9.515, 9.288], [2.629, 0.649, 5.464], [8.351, 9.65, 10.119], [9.524, 4.24, 13.808], [6.734, 9.429, 7.846], [9.28, 9.691, 7.661], [1.032, 0.646, 7.532], [7.074, 3.001, 11.028], [9.815, 2.233, 11.554], [-0.046, 8.058, 10.305], [10.432, 10.447, 5.363], [4.257, 4.004, 6.276], [0.004, 3.138, 14.389], [5.81, 7.567, 12.445], [9.392, 8.94, 11.157], [8.479, 7.902, 12.046], [0.467, 5.274, 8.674], [6.89, 4.029, 12.347], [9.289, 8.3, 14.821], [2.564, 7.826, 11.1], [6.55, 6.152, 6.159], [5.125, 9.701, 23.479], [7.591, 8.282, 22.136], [2.576, 9.824, 23.592], [9.039, 0.422, 14.478], [8.4, 1.074, 19.069], [-0.184, 1.204, 21.535], [2.527, 2.894, 17.882], [10.099, 9.852, 23.635], [9.427, 1.278, 23.282], [3.587, 0.913, 18.151], [-0.176, 8.081, 21.547], [2.957, 2.238, 16.046], [9.194, 4.615, 23.149], [1.006, 8.239, 17.524], [1.195, 2.842, 19.85], [6.418, 6.432, 20.04], [5.024, 4.869, 21.495], [-0.064, 4.65, 21.5], [2.687, 6.482, 23.52], [7.615, 4.43, 21.965], [4.993, 1.467, 19.592], [0.191, 2.941, 23.429], [8.06, 6.307, 23.61], [6.347, 9.886, 21.909], [6.315, 2.989, 19.813], [3.622, 9.904, 15.778], [1.247, 6.516, 19.794], [0.221, 4.715, 19.394], [5.155, 1.226, 21.673], [-0.046, 8.069, 19.262], [3.83, 8.164, 23.03], [1.52, 2.937, 21.903], [4.622, 1.127, 16.28], [2.343, 8.191, 21.616], [1.232, 9.888, 21.986], [6.16, 7.974, 17.798], [3.882, 0.978, 23.283], [-0.158, 1.302, 19.34], [9.455, 3.303, 18.804], [9.252, 7.957, 23.187], [0.0, 6.367, 23.491], [5.003, 8.232, 21.399], [2.421, 4.729, 21.675], [8.078, 2.611, 16.301], [5.408, 1.668, 24.291], [5.09, 4.673, 19.346], [1.058, 1.205, 17.758], [8.278, 2.887, 23.991], [6.556, 6.256, 22.092], [7.644, 2.855, 18.177], [7.666, 0.797, 22.561], [8.514, 8.468, 19.112], [3.95, 4.865, 23.184], [4.868, 8.126, 19.337], [9.32, 6.118, 19.409], [3.382, 8.756, 18.254], [5.604, 2.593, 15.352], [3.106, 2.942, 23.354], [0.684, 9.915, 19.877], [3.967, 6.348, 19.233], [6.734, 4.81, 17.882], [5.179, 6.694, 23.467], [2.36, 1.073, 21.762], [1.314, 6.392, 21.922], [7.344, 1.616, 14.746], [5.882, 10.028, 19.852], [5.638, 4.22, 23.971], [3.756, 3.084, 19.592], [2.059, 9.982, 17.102], [6.036, 1.423, 17.821], [7.682, 6.671, 18.44], [6.468, 2.735, 23.051], [5.569, 4.309, 13.187], [5.636, 4.909, 15.573], [9.338, 5.651, 14.579], [0.341, 1.148, 13.258], [0.962, 7.419, 13.279], [8.836, 6.717, 16.837], [0.878, 10.003, 15.222], [4.055, 6.625, 15.474], [4.572, 8.625, 10.72], [6.356, 10.456, 15.555], [2.78, 4.142, 14.092], [7.376, 9.973, 17.807], [5.23, 8.454, 14.602], [1.621, 3.164, 11.82], [9.362, 9.965, 16.931], [1.388, 4.594, 17.741], [4.097, 4.388, 17.429], [2.717, 6.505, 17.418]]}, "notes_on_the_results": {"known_limit": "Where our DFT code holds a lanthanide's 4f shell in the core, it uses pslibrary's PAW files with an added f projector. That projector was set by agreement with VASP, so a repeat in VASP isn't wholly independent. "}, "run_times": ["melt and quench of 2 cells with the learned potential PET-MAD, 64 runs (162 atoms): 2,104 to 6,999 s each on 4 vCPUs (AMD EPYC, Intel Xeon).", "r²SCAN relaxation in our DFT code, 127 runs (162 atoms): 196 to 1,359 s each on 16 vCPUs (AMD EPYC, Intel Xeon).", "HSE06 single point in our DFT code, 4 runs (162 atoms): 490 to 1,117 s each on 16 vCPUs (AMD EPYC, Intel Xeon)."]}